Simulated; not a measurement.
{"formula": "Na5MnS4", "space_group": "Pmmn", "property": "magnetic ground state among collinear orders", "method": {"name": "r²SCAN", "program": "dft", "known_error": "On insulators without a U in our tests, it told rightly whether a magnet has a net moment or is an antiferromagnet in 124 of 135, missed measured ordered moments by 0.4 μB on average, and gave an order to 9 of 22 that really have none. Its competing phases and elements may have used any of our builds. Put on one zero, their energies agreed within 0.13 meV per atom in nine of ten, but about one magnetic run in fifty ended in another state."}, "notes": ["The moments are spins alone, and a site's is that within a sphere whose radius is about 0.4 of its atom's shortest bond."], "caution": "Some of these results are doubtful; see the notes after them.", "structure": {"origin_choice": 2, "cell": {"a": 8.756, "b": 8.914, "c": 6.206}, "sites": [["Na", "2a", 0.25, 0.25, 0.161], ["Na", "8g", 0.0174, 0.5511, 0.2561], ["Mn", "2b", 0.25, 0.75, 0.7734], ["S", "4e", 0.25, 0.5213, 0.9518], ["S", "4f", 0.5146, 0.25, 0.3976]], "relaxed_in": "r²SCAN", "starting_structure": "a calculated one from the Alexandria database"}, "values": {"magnetic_order": "ferromagnetic", "kind_of_order_is_decided_in_this_method": true, "net_moment_μB_per_formula_unit": 4.0, "magnetisation_T": 0.19, "site_moments_μB": {"Mn": 3.58}, "list_of_orders": [{"order": "parallel spins", "energy_meV_per_magnetic_atom": 0}, {"order": "spins opposed in none of the Mn–Mn pairs at 6.21 Å and 1/4 at 6.85 Å", "energy_meV_per_magnetic_atom": 3.7}, {"order": "spins opposed in all of the Mn–Mn pairs at 6.21 Å and none at 6.85 Å", "energy_meV_per_magnetic_atom": 5.4}, {"order": "spins opposed in none of the Mn–Mn pairs at 6.21 Å and half at 6.85 Å", "energy_meV_per_magnetic_atom": 7.3}]}, "ground_state": {"method": "r²SCAN", "program": "dft", "energy_above_hull_meV_per_atom": 53}, "notes_on_the_results": {"notes": ["By their coarse meshes of k-points, the list's energies can be several meV off.", "This is the lowest state found from seven collinear starts. The list's distances and energies, per Mn, are from rougher runs with fewer k-points, on the structure relaxed from parallel spins. With the full k-points, and relaxed only where that promised a gain, the best other state of short period (spins opposed in none of the pairs at 6.21 Å and half at 6.85 Å) lies 7.4 meV per Mn higher. An order that turns over less often, as with two layers up and two down, or unevenly, as with one spin in four, lies closer to parallel spins, at +3.7 meV per Mn with the full k-points, but isn't counted as the best other state. At least one more order whose period is longer than the shortest in its direction lies closer too, and isn't counted either. The list leaves out further states, from +8.5 up.", "Without a U, the gap in r²SCAN of a compound with moments on an open d shell can be several times too narrow."]}}